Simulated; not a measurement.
{"formula": "Ag2In2Se3S", "space_group": "C2", "property": "point defect", "of": {"defect": "S vacancy"}, "method": {"name": "r²SCAN+rVV10 supercell at one k-point, searched from several starting structures in PBEsol, corrected for its size, and set against HSE06's band edges", "program": "VASP 6.6.1, with our DFT code for the band edges and the permittivity, and pydefect 0.10.1 for the correction", "known_error": "Seven anion vacancies' levels were 0.6 eV from measured ones on average; formation energies were 0.5 eV off for Schottky and Frenkel pairs, nearly all in halides, and a like calculation of neutral oxygen vacancies was 0.8 eV off."}, "notes": ["Charges from +2 to −2 were calculated, in a supercell of 48 atoms whose images lie 11.3 Å apart. There, at one mean-value k-point, away from Γ, VASP relaxed 13 defect structures with PBEsol, and then, with r²SCAN+rVV10, the best at each charge that the defect held. A relaxation stops, often at its first step in the second functional, once it is predicted to gain under 4 meV more in the first or 8 meV in the second, and that gain is counted. One that runs out of steps may have up to 50 meV left. The size correction (after Kumagai and Oba) uses a static permittivity of 10.5 to 11.5 by axis.", "The remaining notes are on the crystal's structure and ground state.", "r²SCAN+rVV10 puts Cu's and Ag's filled d levels too high, so such a compound's gap is typically 0.6 to 1.1 eV too narrow, and can close."], "caution": "Some of these results are doubtful; see the notes after them.", "structure": {"cell": {"a": 13.032, "b": 6.131, "c": 5.966, "beta": 117.44}, "sites": [["Ag", "4c", 0.1118, 0, 0.8065], ["In", "4c", 0.1266, 0.5084, 0.3721], ["Se", "2a", 0, 0.7637, 0], ["Se", "4c", 0.2403, 0.2386, 0.2365], ["S", "2b", 0, 0.292, 0.5]], "relaxed_in": "r²SCAN+rVV10", "starting_structure": "a calculated one, made by putting other elements into a structure from the Materials Project or the Crystallography Open Database and relaxing it with the learned potential PET-OMat"}, "values": {"host_band_gap_eV": 1.17, "stable_charges": [2, 0], "transition_levels": [{"charges": "+2/0", "above_valence_band_eV": 0.2, "below_conduction_band_eV": 0.97}], "formation_energy_with_fermi_level_at_valence_band_top_eV": {"+2": 1.1, "0": 1.49, "-1": 2.71, "-2": 4.26}, "formation_energy_with_fermi_level_in_mid_gap_eV": 1.49, "growth_for_these_energies": {"favours_the_defect": "most", "chemical_potentials_from_elements_at_0_K_eV": {"S": -0.5}, "in_equilibrium_with": ["elemental Ag", "solid AgIn₅S₈ from the Materials Project", "solid AgInSe₂ from the Materials Project"]}, "opposite_growth": {"chemical_potentials_from_elements_at_0_K_eV": {"S": -0.18}, "in_equilibrium_with": ["solid Ag₂Se from the Materials Project", "solid AgIn₅S₈ from the Materials Project", "solid AgSe₂ (structure by analogy)"], "adds_to_formation_energy_eV": 0.32}}, "ground_state": {"method": "r²SCAN+rVV10", "program": "our DFT code", "energy_above_hull_meV_per_atom": 2, "magnetic_order": "none"}, "notes_on_the_results": {"notes": ["Aligned by the mean electrostatic potential, HSE06's valence-band top lies 0.36 eV below r²SCAN+rVV10's, and its conduction-band bottom 0.22 eV above r²SCAN+rVV10's, whose gap is 0.58 eV with the supercell's settings. Unless it is said below, a deep level stays put while those edges move, so its depth changes by that edge's shift.", "The level (+2/0) takes more than one electron at once (negative U), and there the charge +1 lies at most 0.20 eV higher (as 0 with a free hole). No negative state was found to be stable in the gap (though the crossing (0/−1) lies only 0.05 eV inside the conduction band).", "At a charge of +2, its 2 nearest Ag (at first 2.49 Å away) move about 0.95 Å outwards, and its 2 nearest In (at first 2.50 Å away) move about 0.85 Å outwards. At a charge of 0, its 2 nearest Ag (at first 2.49 Å away) move about 0.7 Å inwards, and its 2 nearest In (at first 2.50 Å away) move about 0.5 Å inwards.", "These energies put the crystal 2 meV per atom above its competing phases of other formulas, which is within the functional's error, so it is taken as level with them, which narrows the chemical potentials' range or fixes them.", "That near the valence-band top, and at so high a charge, (+2/0) may not lie in the gap at all, given the error of the correction for the cell's size.", "The level (+2/0) lies inside r²SCAN's own valence band, and would leave the gap if it moved with that edge to HSE06's."]}, "run_times": {"this_property": ["Our DFT code, r²SCAN single point, 2 runs (8 atoms): 6 s (50 k-points) and 24 s (200 k-points) on 4 vCPUs (AMD EPYC).", "Our DFT code, r²SCAN single point with band energies (8 atoms, 135 k-points, bands at 179 k-points): 15 s on 16 vCPUs (AMD EPYC).", "Our DFT code, r²SCAN single point with band energies, 2 runs (8 atoms): 18 s (135 k-points, bands at 5 k-points) and 23 s (5×5×5 k-mesh, bands at 4 k-points) on 4 vCPUs (AMD EPYC).", "Our DFT code, HSE06 single point (8 atoms, 75 k-points): 78 s on 16 vCPUs (AMD EPYC).", "Our DFT code, r²SCAN DFPT Γ-point phonons, permittivity and Born charges with their ground state (8 atoms, 200 k-points, further k-points of its own for the field's response): 2.3 min on 16 vCPUs (AMD EPYC).", "pydefect, finite-size charge corrections, 14 runs: 2 to 3 s each on 4 vCPUs (AMD EPYC), summing to 32 s.", "Its runs, timed or not, include those on the perfect crystal, and any on an element, but not those behind its hull of competing phases."]}}